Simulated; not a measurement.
{"formula": "TaMnCoIr", "space_group": "Pmmm", "property": "magnetic ground state among collinear orders", "method": {"name": "r²SCAN", "program": "dft", "known_error": "On metals of V to Ni other than oxides and halides in our tests, it told rightly whether a magnet has a net moment or is an antiferromagnet in 82 of 96, made strong magnets' net moments 14% too large on average, and gave moments to 13 of 22 that have no magnetic order. Its competing phases and elements may have used any of our builds. Put on one zero, their energies agreed within 0.13 meV per atom in nine of ten, but about one magnetic run in fifty ended in another state."}, "notes": ["The moments are spins alone, and a site's is that within a sphere whose radius is about 0.4 of its atom's shortest bond.", "The values with spin–orbit coupling rest on a further run, with no atom moved and the spins started along c. All the others leave it out.", "The polarisation is averaged over about 0.1 eV.", "Moments that are too large can reverse the polarisation's sign, as they do in iron.", "r²SCAN puts the magnetic metals Cr, Fe and Co too low in energy beside many of their compounds, so one that has been made can seem unstable, most of all where that element is among its competing phases.", "In our tests r²SCAN made most magnetic metals' net moments too large, a few by over half. A weak moment can be several times too large, and even a large one may not be real."], "caution": "Some of these results are doubtful; see the notes after them.", "values": {"magnetic_order": "ferromagnetic", "kind_of_order_is_decided_in_this_method": true, "net_moment_μB_per_formula_unit": 5.74, "magnetisation_T": 1.16, "site_moments_μB": {"Ta": -0.05, "Mn": 3.79, "Co": 1.69, "Ir": 0.43}, "spin_polarisation_at_fermi_level_percent": 69, "with_spin_orbit": {"sizes_of_spin_moments_μB": {"Mn": 3.78, "Co": 1.7, "Ir": 0.41}, "net_spin_moment_μB_per_formula_unit": 5.73}, "without_it_on_the_same_k_points": {"sizes_of_spin_moments_μB": {"Mn": 3.79, "Co": 1.69, "Ir": 0.43}, "net_spin_moment_μB_per_formula_unit": 5.74}, "list_of_orders": [{"order": "parallel spins", "energy_meV_per_magnetic_atom": 0}, {"order": "spins opposed in none of the Co–Mn pairs at 2.65 Å, none of the Mn–Mn pairs at 3.09 Å and half at 4.35 Å", "energy_meV_per_magnetic_atom": 21}, {"order": "spins opposed in none of the Co–Mn pairs at 2.65 Å, none of the Mn–Mn pairs at 3.09 Å and all at 4.35 Å", "energy_meV_per_magnetic_atom": 29}, {"order": "spins opposed in all of the Co–Mn pairs at 2.65 Å, none of the Mn–Mn pairs at 3.09 Å and all at 4.35 Å", "energy_meV_per_magnetic_atom": 282}, {"order": "Co opposed to Mn (spins opposed in all of the Co–Mn pairs at 2.65 Å, none of the Mn–Mn pairs at 3.09 Å and none at 4.35 Å)", "energy_meV_per_magnetic_atom": 283}]}, "structure": {"cell": {"a": 3.093, "b": 4.349, "c": 4.305}, "sites": [["Ta", "1a", 0, 0, 0], ["Mn", "1g", 0, 0.5, 0.5], ["Co", "1f", 0.5, 0.5, 0], ["Ir", "1d", 0.5, 0, 0.5]], "relaxed_in": "r²SCAN", "starting_structure": "a calculated one from the Alexandria database"}, "ground_state": {"method": "r²SCAN", "program": "dft", "energy_above_hull_meV_per_atom": 63}, "notes_on_the_results": {"notes": ["By their coarse meshes of k-points, the list's energies can be several meV off.", "The crystal's relaxation moved far from the starting structure.", "This is the lowest state found from 17 collinear starts. The list's distances and energies, per Mn or Co atom, are from rougher runs with fewer k-points, on the structure relaxed from parallel spins. With the two compared states relaxed and with the full k-points, the best other state of short period (spins opposed in none of the Co–Mn pairs at 2.65 Å, none of Mn–Mn at 3.09 Å and all at 4.35 Å) lies 26 meV per Mn or Co atom higher. An order that turns over less often, as with two layers up and two down, or unevenly, as with one spin in four, lies closer to parallel spins, at +21 meV per Mn or Co atom in the rougher runs, but isn't counted as the best other state. The list leaves out further states, from +139 up."]}}